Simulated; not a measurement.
{"formula": "TbMnInBr6", "space_group": "P-31c", "property": "electric field gradients and quadrupole couplings", "method": {"name": "r²SCAN+U+rVV10 (U = 1.7 eV on Mn)", "program": "our DFT code", "known_error": "In our tests on 74 crystals, none a known magnet or with a U, 83 quadrupole couplings lay typically 10% from the measured ones, but small ones can be far off, and in four salts with nearly degenerate d orbitals Fe's Mössbauer splittings were mostly 1.6 to 3 times too large."}, "notes": ["The gradients are for atoms at rest. Vzz is the tensor's principal value of largest size. A coupling is the size of eQVzz/h, for the isotope's tabulated quadrupole moment Q (Stone, IAEA, INDC(NDS)-0833, 2021).", "Spin–orbit coupling is left out, which can move the gradients at and beside In. In our tests it moved some heavy elements' by next to nothing, and Bi's in Bi₂Se₃ by over half.", "The gradients are those of the magnetic state, whose order, uneven filling of the orbitals or slight distortion can give a site a gradient or an asymmetry that the structure's symmetry forbids. Where it makes a site's atoms differ, the largest is given. An NQR line leaves out the hyperfine field of that order, which would split it.", "Any hyperfine field from the 4f moments of Tb is left out.", "The remaining notes are on the crystal's structure and ground state.", "Tb is calculated as trivalent, with its 4f electrons held in the core, so their moment and levels are left out. Its PAW file is pslibrary's, regenerated with an added f projector that was set by agreement with VASP.", "In our tests on five chlorides and bromides, the gap in r²SCAN with a U was up to 1.5 eV too narrow.", "r²SCAN+U+rVV10 can choose the wrong magnetic order, or give one to a crystal that really has none."], "caution": "The crystal's structure or ground state is in some doubt; see the notes after the results.", "values": {"sites": {"Tb": {"Vzz_1e21_V_per_m2": null}, "Mn": {"Vzz_1e21_V_per_m2": -0.37, "asymmetry": 0.0, "isotope": "55Mn", "quadrupole_coupling_size_MHz": 2.92, "highest_NQR_line_MHz": 0.877}, "In": {"Vzz_1e21_V_per_m2": -0.48, "asymmetry": 0.0, "isotope": "115In", "quadrupole_coupling_size_MHz": 8.98, "highest_NQR_line_MHz": 1.5}, "Br": {"Vzz_1e21_V_per_m2": -11.5, "asymmetry": 0.4, "Vzz_axis": "at 86° to its shortest bond (to Mn)", "isotope": "79Br", "quadrupole_coupling_size_MHz": 85.7, "highest_NQR_line_MHz": 44.0}}}, "structure": {"cell": {"a": 7.102, "c": 13.815}, "sites": [["Tb", "2c", "1/3", "2/3", 0.25], ["Mn", "2d", "2/3", "1/3", 0.25], ["In", "2b", 0, 0, 0], ["Br", "12i", 0.0112, 0.3774, 0.6346]], "relaxed_in": "r²SCAN+U+rVV10 (U = 1.7 eV on Mn)", "starting_structure": "a calculated one from the Alexandria database"}, "ground_state": {"method": "r²SCAN+U+rVV10", "program": "our DFT code", "energy_above_hull_meV_per_atom": 34, "magnetic_order_without_4f_moments": "antiferromagnetic", "kind_of_order_is_decided_in_this_method": false}, "notes_on_the_results": {"notes": ["In 10²¹ V/m², Vzz comes out as +0.67 (asymmetry 0.00) at Tb. That isn't given as a value, since the 4f electrons are frozen as a round shell, which leaves out their own gradient.", "By Löwdin's projections, Br's p orbital along the axis of Vzz holds 1.89 electrons, and the two across it 1.78 each on average. These counts move charge from anions to cations, so they compare only between sites with like neighbours, and to about 0.03 electron. In our tests an imbalance of under 0.2 electron followed the gradient poorly.", "The remaining notes are on the crystal's structure and ground state.", "The magnetic order is undecided, since the lowest states are too close to rank with confidence. The spins lie 7.1 Å or more apart and hardly couple, so they would be paramagnetic at all but the lowest temperatures.", "The gap depends on the order: in r²SCAN+U+rVV10 and on the same k-points, another state, with a net moment of 5.0 μB per formula unit, has a gap that is 0.14 eV narrower."]}, "run_times": {"this_property": ["Our DFT code, r²SCAN+U+rVV10 single point with electric field gradients (18 atoms, 75 k-points, spin-polarised): 22 s on 16 vCPUs (AMD EPYC).", "Our DFT code, r²SCAN+U+rVV10 single point (18 atoms, 75 k-points, spin-polarised): 26 s on 16 vCPUs (AMD EPYC).", "Together these used 13 vCPU-minutes."]}}